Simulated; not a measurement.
{"formula": "Hf2ZrNi2", "space_group": "P4/mbm", "property": "relaxed structure and formation energy", "method": {"name": "r²SCAN", "program": "dft", "known_error": "On alloys and other crystals with few anions or none in our tests, it missed measured formation enthalpies by 0.05 eV per atom and volumes by 1.5% on average. Its competing phases and elements may have used any of our builds. Put on one zero, their energies agreed within 0.13 meV per atom in nine of ten, but about one magnetic run in fifty ended in another state."}, "notes": ["A learned potential took the relaxation's first steps, and DFT finished it. No distortion of lower symmetry was looked for, except any that an order of spins or orbitals brings, so the crystal may be unstable against one.", "The values with spin–orbit coupling rest on a further run, with no atom moved. All the others leave it out.", "The hull is built from a list of measured and predicted phases of these elements, in the same method. Most of those were relaxed by a learned potential and then loosely by DFT, which in a few left the potential's cell as it was.", "In our tests the cohesive energies of 22 transition metals missed by 0.4 eV per atom on average, and a compound carries its elements' errors in proportion.", "The states at the Fermi level are averaged over about 0.1 eV.", "The formation energy is relative to hcp Hf, ω-Zr (lower in r²SCAN than its usual form) and ferromagnetic fcc Ni.", "Our list of phases has no other structure of this formula, so none was compared."], "structure": {"cell": {"a": 7.3, "c": 3.255}, "sites": [["Hf", "4g", 0.1641, 0.6641, 0], ["Zr", "2b", 0, 0, 0.5], ["Ni", "4h", 0.3752, 0.8752, 0.5]], "relaxed_in": "r²SCAN", "before_relaxation": {"source": "a calculated one from the Alexandria database", "space_group": "P4/mbm", "cell": {"a": 7.334, "c": 3.273}, "sites": [["Hf", "4g", 0.1651, 0.6651, 0], ["Zr", "2b", 0, 0, 0.5], ["Ni", "4h", 0.3756, 0.8756, 0.5]]}}, "values": {"formation_energy_eV_per_atom": -0.335, "energy_above_hull_meV_per_atom": 66, "cohesive_energy_eV_per_atom": 5.88, "band_gap_eV": 0.0, "states_at_fermi_level_per_eV_per_atom": 0.88, "unenhanced_sommerfeld_coefficient_mJ_per_K2_per_mol_of_atoms": 2.08, "density_g_per_cm3": 10.83, "volume_Å3_per_atom": 17.34, "magnetic_order": "none", "formation_energy_with_spin_orbit_eV_per_atom": -0.342, "band_gap_with_spin_orbit_eV": 0.0, "states_at_fermi_level_with_spin_orbit_per_eV_per_atom": 0.86, "dimensions_of_bonding": 3, "is_polar": false, "nearest_neighbours_Å": {"Ni–Ni": 2.58, "Hf–Ni": 2.68, "Zr–Ni": 2.89}, "neighbours": {"Hf": "6 Ni (4 at 2.68 and 2 at 2.72 Å), 4 Zr at 3.18 Å and 3 Hf (2 at 3.25 and 1 at 3.39 Å)", "Zr": "4 Ni at 2.89 Å, 8 Hf at 3.18 Å and 2 Zr at 3.25 Å", "Ni": "1 Ni at 2.58 Å, 6 Hf (4 at 2.68 and 2 at 2.72 Å) and 2 Zr at 2.89 Å"}, "lowest_mixture_of_other_formulas": [{"formula": "HfNi", "space_group": "Cmcm", "share_of_atoms": 0.7, "formation_energy_eV_per_atom": -0.5, "structure_is_from": "the Materials Project"}, {"formula": "HfZr2", "space_group": "P6/mmm", "share_of_atoms": 0.15, "formation_energy_eV_per_atom": -0.03, "structure_is_from": "OQMD"}, {"formula": "Zr2Ni", "space_group": "I4/mcm", "share_of_atoms": 0.15, "formation_energy_eV_per_atom": -0.305, "structure_is_from": "the Materials Project"}], "energy_above_that_mixture_meV_per_atom": 66}, "notes_on_the_results": {"notes": ["No lower state came from starting with parallel or opposed spins."]}, "run_times": {"relaxation_and_ground_state": ["The learned potential PET-OMat, first guess at the structure, which DFT may not use (10 atoms): 9 s on 4 vCPUs (AMD EPYC).", "r²SCAN single point, 12 runs: from 18 s (10 atoms, 192 k-points, light settings) to 81 s (20 atoms, 96 k-points, spin-polarised, light settings) on 4 vCPUs (Intel Xeon), summing to 8.1 min.", "r²SCAN single point, 4 runs (spin-polarised, light settings): from 7 s to 39 s (both of those: 10 atoms, 192 k-points) on 16 vCPUs, summing to 89 s.", "r²SCAN relaxation (10 atoms, 216 k-points, 5 steps): 44 s on 4 vCPUs (Intel Xeon).", "r²SCAN single point with band energies (10 atoms, 252 k-points, bands at 148 k-points): 21 s on 16 vCPUs (Intel Xeon).", "r²SCAN single point with density of states (10 atoms, 108 k-points, 864-point k-mesh for the density of states): 31 s on 4 vCPUs (Intel Xeon).", "r²SCAN+SOC single point with density of states (10 atoms, 108 k-points, 864-point k-mesh for the density of states): 48 s on 16 vCPUs (Intel Xeon).", "Together these used 80 vCPU-minutes."]}}